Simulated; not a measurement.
{"formula": "Y6Al2SiS14", "space_group": "P3", "property": "piezoelectric response", "method": {"name": "r²SCAN, from the Berry phases and stresses of strained cells, the Born charges and the vibrations at Γ, at 0 K", "program": "dft", "known_error": "In our tests of r²SCAN on three crystals like wurtzite, d₃₃ was 2 to 20% from the measured one, and a soft crystal's coefficients, or those whose electrons' and atoms' parts largely cancel, can be much further off."}, "notes": ["The coefficients are the independent ones of one domain, in Voigt's notation, with x along a and y in the plane of a and b. e is for a held strain, and d for a free crystal. Both change sign in the inverted crystal.", "The remaining notes are on the crystal's structure and ground state.", "The gap in r²SCAN is typically 20 to 30% too narrow, by our tests."], "structure": {"cell": {"a": 9.699, "c": 5.924}, "sites": [["Y", "3d", 0.1132, 0.2986, 0], ["Y", "3d", 0.4729, 0.4383, 0.513], ["Al", "1a", 0, 0, 0.5845], ["Al", "1b", "1/3", "2/3", 0.6898], ["Si", "1c", "2/3", "1/3", 0.0895], ["S", "1a", 0, 0, 0.2114], ["S", "1c", "2/3", "1/3", 0.7319], ["S", "3d", 0.0981, 0.5684, 0.9243], ["S", "3d", 0.1862, 0.4243, 0.4586], ["S", "3d", 0.2417, 0.146, 0.7403], ["S", "3d", 0.4373, 0.1893, 0.2344]], "relaxed_in": "r²SCAN", "starting_structure": "a calculated one from the Materials Project"}, "values": {"largest_longitudinal_e_C_per_m2": 1.65, "largest_longitudinal_d_pC_per_N": 53.8, "largest_shear_d_pC_per_N": 58.4, "size_of_hydrostatic_d_pC_per_N": 12.9, "largest_longitudinal_g_mV_m_per_N": 203, "largest_thickness_coupling_k2_percent": 18.9, "largest_shear_thickness_coupling_k2_percent": 21.9, "largest_clamped_film_e31f_C_per_m2": 1.71, "largest_harvesting_figure_GPa": 14.2, "e_C_per_m2": {"e11": -0.03, "e14": -0.01, "e15": -0.16, "e22": -0.04, "e31": -0.37, "e33": 1.65}, "d_pC_per_N": {"d11": -0.2, "d14": -0.2, "d15": -3.9, "d22": -0.7, "d31": -20.5, "d33": 53.8}, "elastic_constants_GPa": {"C11": 124, "C12": 38.7, "C13": 55.2, "C33": 72.7, "C44": 40.8, "C14": 4.1, "C15": 3.3}}, "ground_state": {"method": "r²SCAN", "program": "dft", "energy_above_hull_meV_per_atom": 5, "magnetic_order": "none"}, "notes_on_the_results": {"notes": ["The longitudinal e is largest in size along c, at +1.65 C/m². Of that, +0.11 comes from the electrons with the atoms held, and +1.54 from the atoms' shifts.", "A plate's most nearly longitudinal thickness vibration has a coupling k² of up to 18.9%, with the plate's normal along c. Along it, the static permittivity with the cell held is 18.2, and the stiffness against stretching is 73 GPa. A shear thickness vibration's k² is up to 21.9%, with the normal along (x, y, z) = (0.00, 0.55, 0.84). Its motion is along (x, y, z) = (0.08, 0.74, −0.66), with an e of 0.92 C/m² in size and a stiffness at zero field of 20.0 GPa. The static permittivity along that normal is 17.2.", "In a film that its substrate holds in the plane, the transverse coefficient e₃₁,f, which is the charge on its faces for a stretch in the plane, is up to 1.71 C/m² in size, with the film's normal along (x, y, z) = (0.29, 0.11, 0.95). With that normal, e₃₁,f is −1.71 C/m² for a stretch along (x, y, z) = (−0.38, 0.93, 0.00), against −1.20 for one across that. Of the −1.71, −0.10 comes from the electrons with the atoms held, and −1.61 from the atoms' shifts. The harvesting figure e₃₁,f²/ε is up to 14.2 GPa, with the normal along (x, y, z) = (0.27, 0.10, 0.96), where e₃₁,f is 1.70 C/m² in size and the film's relative permittivity is 23.0.", "In size, the largest longitudinal d is 53.8 pC/N, along c. The largest voltage coefficient g of a plate with electrodes on its faces, which is d over the free crystal's permittivity, both along its normal, is 203 mV m/N, along c. The largest shear coefficient of any cut is 58.4 pC/N in size, with the field along (x, y, z) = (0.00, 0.57, 0.82), and the shear in a plane that contains the field. The hydrostatic coefficient, which is the polarisation that an equal pressure on all sides gives, is 12.9 pC/N in size. For a field along the polar axis, in whichever sense gives the larger result, the least of the three principal strain coefficients is −20.5 pC/N."]}, "run_times": {"this_property": ["r²SCAN DFPT Γ-point phonons, permittivity and Born charges with their ground state (23 atoms, 24 k-points, further k-points of its own for the field's response): 58 s on 16 vCPUs (AMD EPYC).", "r²SCAN single point with Berry-phase polarisation (23 atoms, 45 k-points): 28 s on 4 vCPUs (AMD EPYC).", "r²SCAN single point with Berry-phase polarisation, 4 runs (23 atoms, 45 k-points): 14 to 18 s each on 16 vCPUs (AMD EPYC), summing to 62 s.", "Together these used 34 vCPU-minutes."]}}